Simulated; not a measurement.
{"formula": "ScZnInGa", "space_group": "Pmmm", "property": "plasma frequency and Fermi velocity", "method": {"name": "r²SCAN", "program": "The DFT code and BoltzTraP2 26.3.1", "known_error": "In our tests on 28 metals, its plasma frequencies missed the measured ones by 13% in the median and were mostly too high, most of all in the magnets Fe and FeSn, at 1.7 and 2.6 times the measured."}, "notes": ["BoltzTraP2 interpolated the bands from 432 irreducible k-points. The sums over the Fermi surface are at 300 K, without spin–orbit coupling. The plasma frequency is Drude's, unscreened. All electrons are taken to have one mean free path λ, which isn't calculated. Correlations that make electrons heavier are left out."], "values": {"plasma_frequency_eV": 5.62, "rms_fermi_velocity_1e5_m_per_s": 8.7, "resistivity_times_mean_free_path_1e-16_ohm_m2": 14.3, "lowest_plasma_frequency_eV": 5.37, "highest_plasma_frequency_eV": 5.8, "resistivity_times_mean_free_path_along_best_axis_1e-16_ohm_m2": 13.8, "resistivity_times_mean_free_path_along_worst_axis_1e-16_ohm_m2": 15.1}, "structure": {"cell": {"a": 4.123, "b": 4.163, "c": 4.287}, "sites": [["Sc", "1a", 0, 0, 0], ["Zn", "1d", 0.5, 0, 0.5], ["In", "1g", 0, 0.5, 0.5], ["Ga", "1f", 0.5, 0.5, 0]], "relaxed_in": "r²SCAN", "starting_structure": "a calculated one from the Alexandria database"}, "ground_state": {"method": "r²SCAN", "program": "dft", "energy_above_hull_meV_per_atom": 36, "magnetic_order": "none"}, "notes_on_the_results": {"notes": ["The plasma frequency is 5.80 eV along a, 5.67 along b and 5.37 along c, with a root mean square of 5.62. On their own k-mesh, these sums have 0.29 states per eV and atom at the Fermi level.", "The resistivity times λ is 13.8 × 10⁻¹⁶ Ω m² along b, 14.1 along a and 15.1 along c, with a harmonic mean of 14.3."]}, "run_times": {"this_property": ["r²SCAN single point with band energies, 3 runs (4 atoms, 588 k-points): from 9 s (bands at 175 k-points) to 14 s (bands at 320 k-points) on 4 vCPUs (AMD EPYC), summing to 35 s.", "BoltzTraP2, band interpolation and Boltzmann transport, 2 runs (4 atoms, 3 bands): 8 s (175 irreducible k-points) and 8 s (432 irreducible k-points) on 4 vCPUs (AMD EPYC).", "Together these used 3.4 vCPU-minutes."]}}